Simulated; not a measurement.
{"formula": "Sc3Mg", "space_group": "P6_3/mmc", "property": "a calculation that gave no result", "of": {"calculation": "magnetocrystalline anisotropy", "settings": {"functional": "r2SCAN", "self-consistent": false}}, "method": {"name": "magnetocrystalline anisotropy, for the crystal as relaxed in r²SCAN", "program": "dft"}, "notes": ["The remaining notes are on the crystal's structure and ground state.", "r²SCAN can give a metal moments that are too large, or that the real one lacks, and can choose the wrong order."], "caution": "The crystal's structure or ground state is in some doubt; see the notes after the results.", "structure": {"cell": {"a": 6.49, "c": 5.324}, "sites": [["Sc", "6h", 0.8325, 0.665, 0.25], ["Mg", "2c", "1/3", "2/3", 0.25]], "relaxed_in": "r²SCAN", "starting_structure": "a calculated one from the Alexandria database"}, "ground_state": {"method": "r²SCAN", "program": "dft", "energy_above_hull_meV_per_atom": 34, "magnetic_order": "ferromagnetic", "kind_of_order_is_decided_in_this_method": false}, "notes_on_the_results": {"notes": ["The anisotropy is not settled, since the spins' response to spin–orbit coupling could not be solved.", "The remaining notes are on the crystal's structure and ground state.", "Another structure of this formula, one from Alexandria in space group P4/mmm, lies 11 meV per atom below the crystal.", "The magnetic order is undecided, since the lowest states are too close to rank with confidence."]}, "run_times": {"this_calculation": ["r²SCAN single point with force-theorem magnetic anisotropy, stopped by an error (8 atoms, 252 k-points, spin-polarised): 25 s on 16 vCPUs (Intel Xeon)."]}}